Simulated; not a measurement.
{"material": "amorphous SiO₂/largely crystalline HfO₂ with an oxide layer of 50% Ge and 50% La, at 3.6×10¹⁴ cations/cm²", "family": "thinner and thicker dipole layers between amorphous silica and largely crystalline hafnia", "design": {"dopant": "La", "codopant": "Ge", "share": 50, "cations": 4}, "added_cations_1e14_per_cm2": {"Ge": 1.81, "La": 1.81}, "method": "Learned potentials made this structure. NEP89 quenched the two films, and PET-MAD relaxed them, and then, with every mass set to 25 u, melted the middle of the stack at 5000 K, held it at 3200 K for 4.5 ps, cooled it to 1400 K in 9 ps and then to 100 K, and relaxed it. r²SCAN at 500 eV (PAW, Γ point, dipole correction) then relaxed it for up to 12 steps, towards 0.12 eV/Å. Atoms tagged 0 stayed where the potentials put them, and those tagged 2 moved as one body. The undoped stacks' and crystalline oxides' values were calculated beforehand in the DFT code, with the same PAW files. A threshold shift is the vacuum step of a blank, which is the same stack with a layer of HfO₂, less this stack's. The blank's layer has as many cations as this one. What HSE06 adds to the blank is taken from a blank with eight. No cell was tested for whether bonds still join the silica to the hafnia.", "check_against_measurements": "At this dose the method failed its check. With La, Al and Y, mean shifts from the blank were 0.165 V off, where predicting no shift gives 0.166, though the three came out in the measured order. From the stack with no layer, which wasn't the check's zero, they were 0.05 V off. The measured values were interpolated or scaled from other doses, and the other elements and quantities are unchecked at this one. No measured shift was compared for Ge. Measured with La alone, in other stacks: −55 mV for each 10¹⁴/cm² (Suarez-Segovia et al., IEEE Electron Device Letters), and −0.35 V from a cap of unknown dose (Sato et al., VLSI Symposium 2008).", "limits": "There is no silicon channel, gate metal or fixed charge, and the layer was put at the interface by hand. The potentials have no explicit long-range electrostatics. PET-MAD's energies favour large dipoles more than r²SCAN's do, so it probably exaggerates differences between layers. The slab's free faces can set its gap. The melt's height is fixed by an assumed volume for each oxide, which the added thickness mostly repeats.", "note": "This is one small glass. Its step scatters from glass to glass by 0.6 to 1.2 V, depending on the layer, so only the mean of many is a prediction. A state's shares are as the DFT code divides it among the atoms, and another division would give other shares.", "zero_of_the_shifts": "The blank only adds HfO₂ to HfO₂, which should shift nothing, yet its vacuum step lies 0.21 ± 0.05 V from that of the stack with no layer, for an unknown cause. So the zero of these shifts is unsure by about that much, and those from the blank were mostly more negative than the measured ones.", "threshold_shift_of_all_cells_V": {"mean": -0.225, "standard_error": 0.069, "cells": 127, "mean_from_the_stack_with_no_layer": -0.007}, "r2SCAN": {"vacuum_step_hafnia_less_silica_eV": -2.446, "slab_gap_eV": 4.093, "highest_filled_state_shares": {"O": 0.94, "Si": 0.02, "Hf": 0.01, "La": 0.03, "Ge": 0.0}, "lowest_empty_state_shares": {"O": 0.43, "Si": 0.0, "Hf": 0.54, "La": 0.0, "Ge": 0.02}, "threshold_shift_V": 0.74, "largest_force_left_eV_per_angstrom": 0.095, "dopants": {"Ge": {"effective_coordination_number": 3.94, "oxygen_bond_angstrom": 1.748, "share_of_its_oxygens_on_Si": 0.75, "share_of_its_oxygens_on_Hf": 0.25}, "La": {"effective_coordination_number": 4.99, "oxygen_bond_angstrom": 2.394, "share_of_its_oxygens_on_Si": 0.64, "share_of_its_oxygens_on_Hf": 0.64}}, "Si_O_Si_bridges": 42, "oxygens_on_one_Si": 12, "O_O_bonds": 0}, "structure_from_the_learned_potentials": {"cell_angstrom": [10.5, 10.5, 28.0], "elements": "O O O O O Si Si O Si Si Si Si O O O O O O Si O O O Si O Si Si O Si Si O O O O O O Si O O O O Si O O O O Si Si Si O O O Si Si Si O O O O O O O Si O O O Si O O Si Si O O Hf Hf O Hf Hf O Hf O O O O O Hf O O O O Hf O O Hf Hf Hf Hf Hf O Hf O O Hf Hf O O O O O O O O Hf O O Hf O Hf O O O O O Hf O O Hf O O O O O Hf O O O O Hf O Hf O O O Hf O La Ge Ge La O O O O O O O", "tags": "11100010101011010011110001001100010111001110101101010011110111000111000021212112221112111112212111112221211122222222222121111112212221112112122211111111111", "positions_angstrom": [[7.463, 0.652, 9.982], [1.326, 8.47, 10.184], [1.308, 0.03, 11.951], [3.056, 2.138, 5.428], [9.836, 2.84, 7.721], [6.588, 8.017, 8.678], [9.278, 5.659, 14.101], [6.633, 6.939, 7.474], [2.833, 8.27, 9.554], [5.746, 5.693, 6.986], [6.995, 4.094, 12.516], [9.728, 3.36, 6.167], [9.571, 9.746, 10.53], [2.968, 9.131, 13.264], [7.892, 8.933, 8.523], [3.162, 1.436, 13.2], [4.562, 0.267, 6.596], [6.863, 2.815, 7.661], [7.343, 6.481, 10.83], [3.875, 0.95, 16.818], [5.829, 3.796, 13.544], [6.24, 7.357, 10.071], [1.737, 2.535, 6.262], [1.404, 1.349, 7.338], [3.181, 6.99, 6.841], [9.9, 5.427, 9.84], [0.522, 5.616, 8.67], [4.098, 9.515, 7.462], [0.453, 9.333, 11.264], [5.97, 0.682, 14.892], [2.936, 9.624, 8.614], [5.341, 8.984, 8.352], [10.031, 4.957, 6.292], [1.494, 4.081, 11.467], [1.696, 6.51, 6.44], [0.297, 2.941, 11.057], [3.741, 8.139, 10.913], [6.075, 8.807, 13.953], [3.284, 7.019, 8.476], [5.412, 4.876, 8.347], [6.525, 10.342, 13.604], [0.576, 1.844, 9.841], [6.582, 5.192, 11.392], [1.871, 3.975, 7.031], [2.24, 3.965, 15.277], [6.883, 3.196, 6.066], [1.077, 5.541, 12.081], [2.27, 0.117, 13.285], [3.531, 8.483, 6.34], [8.168, 10.024, 13.484], [0.426, 2.668, 5.306], [3.334, 7.761, 12.455], [5.512, 3.273, 8.461], [0.095, 1.511, 8.294], [8.432, 6.082, 9.66], [7.926, 7.509, 11.911], [0.01, 6.231, 11.096], [0.29, 5.346, 13.505], [6.562, 4.777, 5.937], [6.058, 0.598, 12.196], [7.454, 2.72, 11.769], [8.566, 10.165, 9.335], [9.449, 0.382, 8.196], [4.343, 6.039, 6.261], [8.344, 2.953, 5.459], [6.6, 1.612, 10.961], [5.615, 2.51, 9.946], [2.246, 6.582, 12.297], [0.892, 5.282, 7.132], [4.426, 1.811, 6.219], [4.299, 2.592, 7.642], [5.72, 2.302, 5.371], [7.456, 1.677, 22.264], [0.408, 2.604, 18.623], [2.204, 0.534, 22.683], [0.386, 8.005, 18.524], [3.956, 1.684, 22.263], [7.538, 9.318, 17.0], [9.12, 0.112, 17.416], [2.2, 5.787, 22.691], [0.453, 2.937, 20.684], [9.204, 8.227, 22.632], [0.373, 3.891, 17.152], [3.548, 6.36, 17.618], [3.952, 2.529, 18.543], [5.708, 0.534, 22.686], [2.103, 1.435, 18.54], [5.755, 6.827, 18.835], [7.569, 1.34, 16.943], [7.403, 2.679, 18.575], [10.391, 2.375, 12.495], [0.451, 5.463, 20.876], [3.951, 6.937, 22.261], [1.892, 0.16, 16.853], [9.204, 9.595, 21.154], [5.781, 5.361, 17.4], [7.484, 7.948, 18.535], [9.186, 1.503, 18.892], [9.207, 5.32, 17.462], [7.565, 6.516, 17.141], [9.201, 5.785, 22.694], [0.453, 1.68, 22.264], [5.705, 9.598, 21.158], [5.689, 1.492, 18.563], [5.703, 5.79, 22.69], [5.687, 9.389, 18.869], [0.283, 9.315, 16.998], [2.248, 3.996, 18.948], [7.456, 0.212, 20.866], [5.703, 2.976, 22.638], [9.204, 2.972, 22.646], [2.203, 9.601, 21.154], [2.2, 8.228, 22.627], [0.452, 8.189, 20.674], [7.454, 6.934, 22.263], [0.452, 0.216, 20.868], [9.203, 4.344, 21.171], [7.463, 2.935, 20.685], [5.7, 8.23, 22.633], [0.751, 6.404, 17.382], [3.954, 8.189, 20.675], [5.671, 4.001, 19.098], [2.213, 4.919, 17.069], [9.242, 6.859, 18.887], [2.3, 9.045, 18.677], [5.859, 0.128, 16.955], [4.649, 8.738, 16.415], [7.458, 8.184, 20.676], [3.952, 5.462, 20.878], [10.451, 8.527, 12.594], [3.957, 0.215, 20.87], [5.703, 4.35, 21.168], [2.205, 2.975, 22.638], [0.221, 1.349, 16.793], [9.188, 4.048, 19.072], [4.187, 3.812, 17.018], [0.452, 6.936, 22.26], [9.382, 4.882, 15.483], [4.14, 8.053, 18.451], [9.202, 0.529, 22.684], [9.203, 9.349, 19.031], [7.455, 5.461, 20.877], [2.2, 4.348, 21.167], [3.955, 2.937, 20.681], [4.294, 2.722, 14.657], [8.79, 8.418, 13.098], [5.098, 7.711, 14.924], [0.326, 2.899, 14.648], [8.311, 4.775, 13.179], [4.317, 7.036, 13.504], [9.686, 3.9, 10.314], [8.908, 7.213, 14.37], [5.473, 6.184, 15.613], [1.642, 0.277, 14.835], [7.397, 4.073, 17.18]]}, "structure_after_r2SCAN": {"cell_angstrom": [10.5, 10.5, 28.0], "elements": "O O O O O Si Si O Si Si Si Si O O O O O O Si O O O Si O Si Si O Si Si O O O O O O Si O O O O Si O O O O Si Si Si O O O Si Si Si O O O O O O O Si O O O Si O O Si Si O O Hf Hf O Hf Hf O Hf O O O O O Hf O O O O Hf O O Hf Hf Hf Hf Hf O Hf O O Hf Hf O O O O O O O O Hf O O Hf O Hf O O O O O Hf O O Hf O O O O O Hf O O O O Hf O Hf O O O Hf O La Ge Ge La O O O O O O O", "tags": "11100010101011010011110001001100010111001110101101010011110111000111000021212112221112111112212111112221211122222222222121111112212221112112122211111111111", "positions_angstrom": [[7.5, 0.644, 9.895], [1.335, 8.344, 10.105], [1.445, -0.09, 11.811], [3.056, 2.138, 5.428], [9.836, 2.84, 7.721], [6.588, 8.017, 8.678], [9.541, 5.468, 13.938], [6.633, 6.939, 7.474], [2.857, 8.256, 9.518], [5.746, 5.693, 6.986], [7.177, 4.04, 12.456], [9.728, 3.36, 6.167], [9.607, 9.69, 10.512], [3.006, 8.874, 13.205], [7.892, 8.933, 8.523], [3.556, 1.099, 12.802], [4.562, 0.267, 6.596], [6.863, 2.815, 7.661], [7.356, 6.416, 10.801], [4.191, 0.641, 16.598], [6.189, 3.67, 13.639], [6.264, 7.325, 10.066], [1.737, 2.535, 6.262], [1.404, 1.349, 7.338], [3.181, 6.99, 6.841], [9.904, 5.354, 9.82], [0.522, 5.616, 8.67], [4.098, 9.515, 7.462], [0.512, 9.243, 11.179], [6.19, 0.429, 14.755], [2.936, 9.624, 8.614], [5.341, 8.984, 8.352], [10.031, 4.957, 6.292], [1.564, 3.934, 11.309], [1.696, 6.51, 6.44], [0.325, 2.854, 10.968], [3.818, 8.175, 10.838], [6.119, 8.64, 13.615], [3.284, 7.019, 8.476], [5.412, 4.876, 8.347], [6.704, 10.154, 13.427], [0.627, 1.749, 9.809], [6.584, 5.16, 11.432], [1.871, 3.975, 7.031], [2.552, 3.64, 14.985], [6.883, 3.196, 6.066], [1.216, 5.397, 11.935], [2.515, -0.071, 13.043], [3.531, 8.483, 6.34], [8.332, 9.814, 13.453], [0.426, 2.668, 5.306], [3.448, 7.585, 12.313], [5.512, 3.273, 8.461], [0.095, 1.511, 8.294], [8.432, 5.99, 9.638], [8.005, 7.442, 11.846], [0.029, 6.1, 11.106], [0.589, 5.224, 13.431], [6.562, 4.777, 5.937], [6.246, 0.533, 12.117], [7.561, 2.694, 11.636], [8.602, 10.134, 9.32], [9.449, 0.382, 8.196], [4.343, 6.039, 6.261], [8.344, 2.953, 5.459], [6.666, 1.595, 10.877], [5.623, 2.493, 9.939], [2.444, 6.381, 11.962], [0.892, 5.282, 7.132], [4.426, 1.811, 6.219], [4.299, 2.592, 7.642], [5.72, 2.302, 5.371], [7.804, 1.214, 21.955], [0.712, 2.196, 18.319], [2.551, 0.071, 22.374], [0.737, 7.62, 18.21], [4.304, 1.221, 21.955], [7.836, 8.924, 16.711], [9.444, -0.294, 17.124], [2.548, 5.324, 22.382], [0.801, 2.474, 20.376], [9.551, 7.764, 22.324], [0.698, 3.519, 16.856], [3.847, 6.005, 17.29], [4.287, 2.153, 18.229], [6.056, 0.07, 22.378], [2.404, 1.034, 18.263], [6.077, 6.418, 18.491], [7.902, 0.943, 16.679], [7.735, 2.276, 18.276], [10.425, 2.242, 12.382], [0.799, 5.0, 20.568], [4.299, 6.474, 21.952], [2.225, -0.16, 16.571], [9.552, 9.132, 20.846], [6.128, 4.976, 17.044], [7.817, 7.534, 18.225], [9.513, 1.069, 18.62], [9.563, 4.934, 17.211], [7.93, 6.108, 16.863], [9.549, 5.322, 22.385], [0.8, 1.217, 21.955], [6.053, 9.135, 20.849], [6.022, 1.093, 18.32], [6.051, 5.326, 22.382], [6.022, 8.969, 18.598], [0.671, 8.952, 16.695], [2.593, 3.588, 18.638], [7.804, -0.251, 20.557], [6.051, 2.513, 22.329], [9.552, 2.509, 22.338], [2.55, 9.138, 20.846], [2.548, 7.765, 22.318], [0.8, 7.726, 20.365], [7.802, 6.471, 21.954], [0.8, -0.248, 20.56], [9.551, 3.881, 20.863], [7.811, 2.472, 20.376], [6.047, 7.767, 22.324], [1.075, 6.018, 17.075], [4.302, 7.726, 20.366], [6.001, 3.598, 18.782], [2.55, 4.548, 16.768], [9.596, 6.458, 18.605], [2.624, 8.63, 18.487], [6.166, -0.235, 16.742], [4.848, 8.478, 16.173], [7.806, 7.721, 20.368], [4.3, 4.999, 20.569], [10.6, 8.418, 12.523], [4.305, -0.248, 20.562], [6.051, 3.887, 20.86], [2.553, 2.512, 22.33], [0.509, 0.981, 16.538], [9.53, 3.613, 18.777], [4.526, 3.458, 16.704], [0.799, 6.473, 21.952], [9.592, 4.547, 15.231], [4.458, 7.651, 18.172], [9.55, 0.066, 22.376], [9.55, 8.921, 18.71], [7.803, 4.998, 20.568], [2.548, 3.885, 20.858], [4.303, 2.474, 20.373], [4.563, 2.367, 14.367], [8.963, 8.222, 13.034], [5.302, 7.496, 14.677], [0.555, 2.612, 14.479], [8.573, 4.74, 12.9], [4.385, 6.793, 13.367], [9.716, 3.811, 10.241], [9.153, 7.005, 14.287], [5.856, 6.04, 15.381], [1.967, 0.266, 14.592], [7.734, 3.673, 16.897]]}, "run_times": ["melt and quench of 2 cells with the learned potential PET-MAD, 64 runs (155 atoms): 2,180 to 5,433 s each on 4 vCPUs (AMD EPYC, Intel Xeon).", "r²SCAN relaxation, 128 runs (155 atoms): 104 to 811 s each on 16 vCPUs (AMD EPYC, Intel Xeon).", "HSE06 single point, 4 runs (155 atoms): 494 to 588 s each on 16 vCPUs (AMD EPYC)."]}